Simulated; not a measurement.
{"formula": "Zr6CuAl2", "space_group": "P-62m", "property": "Bader charges", "method": {"name": "r²SCAN, with Bader's analysis of the density", "program": "our DFT code", "known_error": "In our tests on over 100 crystals, our DFT code's and VASP's mean charges of an element differed by 0.01 e in the median, and by about 0.3 e at most, in perchlorates, where our DFT code's match a calculation with all the electrons."}, "notes": ["A Bader charge is not an oxidation state: in a salt it's usually smaller, and in an alloy it also counts how the atoms share the space.", "Our own script averages the atoms' charges, and gives any maximum of the density on a bond between two like atoms of a non-metal or metalloid to those atoms.", "Electrons between the atoms, as in an electride, count as an atom's unless the density has a maximum there."], "values": {"mean_charges_e": {"Zr": 0.79, "Cu": -1.86, "Al": -1.43}, "mean_basin_volumes_Å3": {"Zr": 19.1, "Cu": 21.7, "Al": 24.5}}, "structure": {"cell": {"a": 7.931, "c": 3.399}, "sites": [["Zr", "3f", 0.4006, 0, 0], ["Zr", "3g", 0.739, 0, 0.5], ["Cu", "1a", 0, 0, 0], ["Al", "2d", "1/3", "2/3", 0.5]], "relaxed_in": "r²SCAN", "starting_structure": "a calculated one from the Alexandria database"}, "ground_state": {"method": "r²SCAN", "program": "our DFT code", "energy_above_hull_meV_per_atom": 33, "magnetic_order": "none"}, "run_times": {"this_property": ["Our DFT code, r²SCAN single point with Bader charges (9 atoms, 735 k-points): 50 s on 4 vCPUs (AMD EPYC)."]}}